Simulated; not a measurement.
{"material": "amorphous Si₇₈B₂₂ oxide", "nominal_atomic_percent": {"B": 7.61, "O": 65.4, "Si": 26.99}, "how_its_cells_were_made": "The learned potential PET-MAD-S 1.6 cooled 6 melts of about 103 atoms (starting temperature 4300 to 4500 K) at 120 K/ps, with its pressure corrected to DFT's, to 45% of their starting temperature, and then to 300 K in a few ps. VASP, in r²SCAN+rVV10 without spin, then relaxed each glass's atoms and volume at 0 K. Springs kept the hot anions from pairing. So fast a quench leaves more disorder than a real glass has, and the composition may really crystallise or unmix.", "cell": "Number 2 of 6. One cell's values scatter about the glass's.", "atoms_in_the_cell": {"B": 8, "O": 66, "Si": 27}, "structure": {"method": "A learned potential's quench, last relaxed in r²SCAN+rVV10 by our DFT code.", "cubic_cell_side_angstrom": 11.306, "positions_angstrom": {"B": [[6.72, 5.93, 0.5], [4.63, 4.92, 6.77], [6.81, 2.06, 9.39], [1.0, 3.06, 9.74], [4.99, 10.57, 0.13], [10.76, 7.06, 1.74], [3.79, 8.8, 5.82], [8.52, 0.6, 8.62]], "O": [[0.83, 1.95, 8.95], [5.37, 11.28, 7.06], [7.13, 7.23, 0.4], [10.39, 5.53, 9.65], [6.26, 2.16, 8.14], [1.62, 4.16, 9.19], [11.08, 9.95, 0.81], [7.96, 0.37, 7.39], [2.92, 11.27, 8.26], [8.41, 9.59, 0.09], [3.21, 8.84, 9.37], [3.49, 4.31, 7.22], [4.98, 8.37, 6.33], [7.05, 6.68, 6.38], [7.78, 1.12, 9.66], [9.84, 3.11, 8.62], [0.93, 0.97, 1.16], [0.46, 3.12, 10.98], [1.71, 7.93, 7.45], [4.77, 11.13, 1.36], [10.29, 8.12, 10.29], [4.68, 5.77, 5.69], [2.98, 7.93, 5.15], [1.93, 2.73, 4.43], [9.93, 6.65, 5.11], [1.17, 6.11, 5.64], [0.67, 3.4, 2.21], [6.19, 3.66, 3.61], [9.68, 11.13, 5.17], [4.62, 9.7, 3.46], [5.78, 4.7, 7.49], [6.61, 1.81, 5.54], [11.03, 4.3, 4.51], [6.04, 7.62, 4.13], [1.16, 0.25, 5.11], [8.53, 2.55, 3.86], [1.27, 7.09, 9.91], [6.46, 2.93, 10.35], [8.68, 0.15, 2.77], [7.18, 10.1, 4.49], [9.85, 2.12, 1.39], [9.68, 7.85, 1.46], [10.86, 1.68, 6.61], [11.28, 7.14, 2.99], [3.38, 1.32, 6.04], [2.35, 10.16, 1.79], [7.73, 4.18, 5.77], [7.11, 5.08, 1.53], [4.3, 11.06, 10.38], [0.01, 6.33, 0.72], [7.32, 2.31, 1.68], [5.9, 5.47, 10.81], [10.89, 1.79, 3.94], [9.45, 9.0, 3.82], [1.71, 10.63, 10.55], [8.25, 5.14, 8.19], [5.06, 3.56, 1.09], [6.91, 9.1, 2.19], [0.38, 8.56, 5.19], [4.02, 3.87, 9.89], [10.62, 5.0, 7.05], [5.83, 9.53, 11.19], [3.35, 6.24, 8.82], [9.88, 0.5, 8.77], [3.27, 0.64, 3.47], [3.32, 10.04, 6.04]], "Si": [[7.25, 3.06, 4.7], [8.73, 10.44, 4.05], [3.72, 10.72, 2.53], [9.88, 8.97, 0.3], [2.39, 7.54, 8.87], [11.12, 6.72, 10.44], [8.65, 1.76, 2.42], [6.16, 9.15, 3.59], [5.68, 7.08, 5.61], [0.5, 3.12, 3.78], [6.42, 3.64, 1.99], [3.77, 0.02, 6.9], [6.55, 1.07, 6.97], [1.19, 10.74, 0.77], [7.07, 8.82, 0.63], [10.71, 1.78, 8.21], [2.43, 1.22, 4.74], [10.95, 0.82, 5.25], [10.53, 7.9, 4.26], [0.12, 2.38, 1.07], [5.31, 3.95, 10.82], [9.79, 4.71, 8.39], [10.98, 5.49, 5.58], [3.02, 10.43, 9.63], [1.56, 7.65, 5.86], [7.24, 5.17, 6.96], [3.11, 4.63, 8.78]]}}, "density": {"method": "The volume that VASP's r²SCAN+rVV10 gave after the learned potential's quench.", "known_error": "It was 4% from the measured density (root mean square) in 45 oxide glasses and dense films.", "g_per_cm3": 2.18}, "thermal_conductivity": {"method": "Calculated by the harmonic theory of Allen and Feldman, in r²SCAN+rVV10 without spin, by our plane-wave PAW DFT code. That relaxed the cell's atoms again at its volume, to 0.003 eV/Å, and found its force constants by perturbation theory, at 500 eV and Γ. They were interpolated to 4×4×4 wavevectors, with the long-ranged forces of the Born charges. A mode's diffusivity sums its couplings to the others by the heat flux, and we gave that sum's delta function a Gaussian's standard deviation of 1.6 meV, which is four spacings of the lower half of the modes. The modes have Bose–Einstein statistics, and the structure is frozen at every temperature. Anharmonicity, the long free paths of sound waves, any electrons' heat and a film's interfaces are left out.", "known_error": "It usually reads low, and it failed its check on films. For about 55 bulk oxide glasses at room temperature, it gave a median 0.8 of the measured value, and 0.65 to 1.1 for eight in ten. About a quarter of those were measured as diffusivities, which we multiplied by our own heat capacities. For 19 oxide and nitride films the median was 0.8 too, but that range was 0.5 to 1.6, and it predicted the changes between one laboratory's films no better than assuming none. In–Zn and In–Ga–Zn oxides read 0.45 to 0.75, and no oxide of Hf or Zr could be checked. Other temperatures are nearly unchecked, and the cold values can be much lower still, as Si₃N₄'s was at 100 K.", "at_300_k_w_per_m_k": 0.819, "along_x_y_and_z_at_300_k_w_per_m_k": [0.778, 0.781, 0.898], "by_temperature_w_per_m_k": {"100 K": 0.408, "150 K": 0.562, "200 K": 0.673, "250 K": 0.756, "300 K": 0.819, "400 K": 0.908, "500 K": 0.965, "600 K": 1.0}}, "dielectric_response": {"method": "Perturbation theory in r²SCAN+rVV10 by our DFT code, on a shifted 2×2×2 mesh, with the ions' part from the harmonic modes at Γ. One soft mode can dominate that part in a cell.", "known_error": "These weren't themselves checked against measurements. In 356 oxide cells both constants were a median 2% above those of a method in VASP, whose static constant erred by about 25% against measured oxides. That one was 1.6 to 1.8 times too high for five of nine films with much La or Zr, and only 0.4 to 0.6 of the four highest measured constants, those of Nb₂O₅, SrTa₂O₆, LaLuO₃ and a bismuth borate.", "electronic_dielectric_constant": 2.15, "static_dielectric_constant": 3.69, "mean_born_charges_e": {"B": 2.14, "O": -1.57, "Si": 3.21}}, "run_times": ["r²SCAN+rVV10 relaxation, perturbation theory with a field and Allen–Feldman sums in our DFT code (101 atoms): 402 s on 16 vCPUs (AMD EPYC)."]}